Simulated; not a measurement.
{"formula": "SrPdCu2Si", "space_group": "Imm2", "property": "optical response and colour of a metal", "method": {"name": "r²SCAN", "program": "dft", "known_error": "In our tests on 21 metals, its reflectance near 633 nm missed the measured one by 4 percentage points in the median, but by 19 to 28 in copper, TiN and AuAl₂, and in an earlier test by 38 in VN."}, "notes": ["The spectrum is that of independent particles, without local fields or spin–orbit coupling. The free electrons' damping isn't calculated, but taken as 0.1 eV. The transitions between bands are smeared by 0.1 eV, and their lifetimes, which would smooth peaks and dips, are left out.", "A reflectance is a flat surface's at normal incidence, and the colour is that of its mirror reflection in daylight. They and ε are means over polarisations. The film is free-standing and has that mean ε, and the sunlight is AM1.5G. The sphere is far smaller than the wavelength, and a value for a range is a mean over photon energy.", "r²SCAN puts the filled d bands of Cu too high, so any transitions from them begin too low, in a true metal by some tenths of an eV.", "The lowest plasmon is taken as the first energy at which ε₁ rises through zero with an ε₂ under 2, or under 5 if that zero is sharp. The strongest peak of energy loss can lie far higher. Over 8 eV ε₁ often grazes zero, so the plasmon can be many eV wide, and another zero could have counted. Its energy hasn't been tested against measurement."], "values": {"unscreened_plasma_energy_of_free_electrons_eV": 4.63, "least_unscreened_plasma_energy_over_polarisations_eV": 3.91, "polarisation_of_plasmon_and_onset": "along a", "lowest_plasmon_eV": 12.63, "interband_onset_eV": null, "reflectance_percent": {"450 nm": 52, "550 nm": 54, "633 nm": 56, "650 nm": 57}, "permittivity_at_633_nm": {"ε1": -5.1, "ε2": 13}, "interband_ε2": {"0.5 eV": 35, "0.75 eV": 27, "1 eV": 19, "1.25 eV": 29, "1.5 eV": 19, "2 eV": 13, "3 eV": 7.6, "5 eV": 5.8}, "plasmonic_quality_−ε1/ε2_at_633_nm": 0.39, "colour_CIELAB": {"L*": 78, "a*": 0, "b*": 2, "C*": 2}, "sunlight_absorbed_by_an_opaque_piece_percent": 40, "daylight_through_a_10_nm_film_percent": 32, "width_of_hyperbolic_range_eV": 0.0, "absorption_of_a_small_sphere_in_water_um2_per_um3": {"400 to 700 nm": 25, "700 to 1350 nm": 6.6}, "mean_interband_ε2_from_800_to_2500_nm": 25}, "structure": {"cell": {"a": 4.383, "b": 4.351, "c": 9.442}, "sites": [["Sr", "2a", 0, 0, 0], ["Pd", "2b", 0, 0.5, 0.2467], ["Cu", "2a", 0, 0, 0.3898], ["Cu", "2b", 0, 0.5, 0.7432], ["Si", "2a", 0, 0, 0.6414]], "relaxed_in": "r²SCAN", "starting_structure": "a calculated one from the Alexandria database"}, "ground_state": {"method": "r²SCAN", "program": "dft", "energy_above_hull_meV_per_atom": 130, "magnetic_order": "none"}, "notes_on_the_results": {"notes": ["The free electrons' plasma energy is 4.63 eV (5.1 along a, 4.8 along b and 3.9 along c). The plasmon is given for light polarised along a, where the crystal conducts best. That polarisation's ε₁ first rises through zero at 1.11 eV, but with an ε₂ of 17 that is too damped to count as a plasmon. The lowest zero that is sharp, or has little loss, is the plasmon at 12.63 eV.", "Up to 8 eV, the mean ε₂ of the transitions between bands has a local peak of 31 at 1.2 eV. For light polarised along a, the ε₂ of the transitions between bands is already over 1 at 0.3 eV, the lowest energy that is looked at, so no onset is given. A clear window, in which it stays under 1 just above the plasmon, is looked for only where the plasmon lies under 5 eV.", "At 633 nm, by axis, ε is −5.0 + 18i along a, −0.11 + 10i along b and −10 + 12i along c. Depending on the polarisation, it reflects 58% along a, 43% along b and 67% along c, a contrast of 24 points.", "The absorption of a small sphere of it in water has no strong, clear peak between 0.5 and 5 eV, but rises to 69 μm² per μm³ by 5 eV. The sphere's plasmon needs ε₁ near −3.5 and a small ε₂.", "From 3.64 eV to 5.11 eV, ε₁ is negative for one polarisation and positive for another, and that is the widest of several such stretches. But to count as hyperbolic it has to be larger in size than ε₂ in both, and no such range is 0.05 eV wide. Within that stretch it comes nearest at 4.32 eV, where ε is 0.27 + 5.8i along a, −0.63 + 4.5i along b and 0.70 + 4.9i along c."]}, "run_times": {"this_property": ["r²SCAN single point with independent-particle optics (5 atoms, 720 k-points, 74 bands, k·p interpolation between the k-points): 1.8 min on 4 vCPUs (Intel Xeon)."]}}